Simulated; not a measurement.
{"formula": "FeCo2Al8", "space_group": "Immm", "property": "magnetic moments under pressure", "method": {"name": "r²SCAN, from cells of slightly less and more volume with the shape and atoms relaxed, at 0 K", "program": "dft", "known_error": "In our tests of r²SCAN on three strongly magnetic metals, the net moment's fall with pressure was within 12% of the measured one in two of them, but three times too small in YFe₂, and in 29 crystals whose d ln m/d ln V was 1 or more, another meta-GGA found no magnetic order in half, and typically differed by a factor of two in the rest."}, "notes": ["The remaining notes are on the crystal's structure and ground state.", "r²SCAN puts the magnetic metals Cr, Fe and Co too low in energy beside many of their compounds, so one that has been made can seem unstable, most of all where that element is among its competing phases.", "r²SCAN can give a metal moments that are too large, or that the real one lacks, and can choose the wrong order."], "structure": {"cell": {"a": 3.939, "b": 7.107, "c": 10.679}, "sites": [["Fe", "2a", 0, 0, 0], ["Co", "4i", 0, 0, 0.2987], ["Al", "4h", 0, 0.18, 0.5], ["Al", "4j", 0.5, 0, 0.14], ["Al", "8l", 0, 0.2819, 0.1614]], "relaxed_in": "r²SCAN", "starting_structure": "a calculated one from the Alexandria database"}, "values": {"log_moment_slope_with_log_volume": 2.27, "hydrostatic_bulk_modulus_GPa": 128}, "ground_state": {"method": "r²SCAN", "program": "dft", "energy_above_hull_meV_per_atom": 61, "magnetic_order": "antiferromagnetic"}, "notes_on_the_results": {"notes": ["With 2% less and more volume (steps of 0.02 in ln V), and the shape and atoms relaxed, in the same magnetic order, the pressure changes by +2.66 and −2.46 GPa, which is a bulk modulus of 128 GPa. Each 1% of volume changes a by 0.26%, b by 0.47% and c by 0.27%.", "The integral of the spin density's size, which is 0.23 μB per atom, changes by −4.52% when squeezed and by +4.57% when stretched, so d ln m/d ln V is 2.27."]}, "run_times": {"this_property": ["r²SCAN relaxation in a fixed cell, 9 runs (22 atoms, 320 k-points, spin-polarised): from 36 s (3 steps) to 58 s (4 steps) on 16 vCPUs (AMD EPYC), summing to 7.1 min."]}}